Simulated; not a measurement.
{"formula": "RbNiIrCl6", "space_group": "P312", "property": "electric field gradients and quadrupole couplings", "method": {"name": "r²SCAN+U+rVV10 (U = 2.4 eV on Ni)", "program": "our DFT code", "known_error": "These runs use our DFT code's usual PAW data, as the ground state did."}, "notes": ["The gradients are for atoms at rest. Vzz is the tensor's principal value of largest size. A coupling is the size of eQVzz/h, for the isotope's tabulated quadrupole moment Q (Stone, IAEA, INDC(NDS)-0833, 2021).", "Spin–orbit coupling is left out, which can move the gradients at and beside Ir. In our tests it moved some heavy elements' by next to nothing, and Bi's in Bi₂Se₃ by over half.", "The gradients are those of the magnetic state, whose order, uneven filling of the orbitals or slight distortion can give a site a gradient or an asymmetry that the structure's symmetry forbids. Where it makes a site's atoms differ, the largest is given. An NQR line leaves out the hyperfine field of that order, which would split it.", "The remaining notes are on the crystal's structure and ground state.", "In our tests on five chlorides and bromides, the gap in r²SCAN with a U was up to 1.5 eV too narrow.", "With spin–orbit coupling a gap in r²SCAN+U+rVV10 is usually too narrow, so it needn't be nearer the real one than the gap without.", "r²SCAN+U+rVV10 can choose the wrong magnetic order, or give one to a crystal that really has none."], "caution": "Some of these results are doubtful; see the notes after them.", "structure": {"cell": {"a": 6.133, "c": 7.384}, "sites": [["Rb", "1a", 0, 0, 0], ["Ni", "1d", "1/3", "2/3", 0.5], ["Ir", "1f", "2/3", "1/3", 0.5], ["Cl", "6l", 0.363, 0.0072, 0.6805]], "relaxed_in": "r²SCAN+U+rVV10 (U = 2.4 eV on Ni)", "starting_structure": "a calculated one from the Alexandria database"}, "values": {"sites": {"Rb": {"Vzz_1e21_V_per_m2": -4.86, "asymmetry": 0.0, "isotope": "87Rb", "quadrupole_coupling_size_MHz": 15.7, "highest_NQR_line_MHz": 7.85}, "Ni": {"Vzz_1e21_V_per_m2": 0.68, "asymmetry": 0.0, "isotope": "61Ni", "quadrupole_coupling_size_MHz": 2.66, "highest_NQR_line_MHz": 1.33}, "Ir": {"Vzz_1e21_V_per_m2": 1.8, "asymmetry": 0.0, "Vzz_axis": "along c", "isotope": "191Ir", "quadrupole_coupling_size_MHz": 35.5, "highest_NQR_line_MHz": 17.8}, "Cl": {"Vzz_1e21_V_per_m2": 16.6, "asymmetry": 0.86, "isotope": "35Cl", "quadrupole_coupling_size_MHz": 32.8, "highest_NQR_line_MHz": 18.3}}}, "ground_state": {"method": "r²SCAN+U+rVV10", "program": "our DFT code", "energy_above_hull_meV_per_atom": 34, "magnetic_order": "ferromagnetic", "kind_of_order_is_decided_in_this_method": false}, "notes_on_the_results": {"notes": ["By Löwdin's projections in our DFT code, Ir's d orbitals hold 7.65 electrons, and dxy + dx²−y² − (dxz + dyz)/2 − dz² is +0.01, with z along the axis of Vzz. These counts move charge from anions to cations, so they compare only between sites with like neighbours, and to about 0.03 electron. A positive imbalance makes Vzz more positive, but uneven p orbitals, which aren't counted, often outweigh it.", "The gradient at Ir is less sure than the known error says.", "The gradient at Ni is less sure than the known error says. In our repeats of gradients over 0.3 × 10²¹ V/m² that passed our other checks, our DFT code's and VASP's sizes differed by over a quarter at 17 of 48 sites of Ni, against 4% of the sites of most other elements.", "Where the asymmetry is near 1, Vzz's sign and axis say little.", "The remaining notes are on the crystal's structure and ground state.", "The magnetic order is undecided, since the lowest states are too close to rank with confidence."]}, "run_times": {"this_property": ["Our DFT code, r²SCAN+U+rVV10 single point with electric field gradients (9 atoms, 192 k-points, spin-polarised): 1.8 min on 4 vCPUs (Intel Xeon).", "Our DFT code, r²SCAN+U+rVV10 single point (9 atoms, 192 k-points, spin-polarised): 2.0 min on 4 vCPUs (Intel Xeon).", "Together these used 15 vCPU-minutes."]}}